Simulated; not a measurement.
{"formula": "Hf2Au6In", "space_group": "C2/m", "property": "orbital make-up of the electronic states", "method": {"name": "r²SCAN, with Löwdin's projections of the states", "program": "our DFT code", "known_error": "In our tests on 61 crystals, our DFT code and VASP agreed within 0.05 eV on a centre and 1 point on a share nine times in ten, but another choice of orbitals often changes a share by 10 to 60% of itself, and typically moves a centre by 0.1 eV, or by 0.3 for an early metal's d and 0.7 for a metal's p."}, "notes": ["Our DFT code projects the states on free atoms' orbitals, made orthogonal by Löwdin's method, and our own script averages over energy, so counts and shares are approximate.", "A shell's centre is the mean energy of the middle 80% of its filled states, over all its element's atoms, and its marks are the means around their 10% and 90% points. Its count includes its share of the bonds, so a formally empty shell has one too.", "Energies are from the Fermi level, and states are counted down to −12 eV, or −17 for Hf 5d, In 5s and In 5p. A shell may have gaps between its marks, so its centre is a mean and needn't be a level. Weight in a distant band can pull a mark far out, and the centre too.", "Densities of states are of both spins, and are converged to about 5%, except beside narrow peaks and in dips. Those at the Fermi level are averaged over about 0.1 eV, so beside a steep edge they take in its tail.", "The rest of the states lies in shells that aren't named, such as most elements' outer s, or in no orbital, as between the atoms. Most metals' empty p shells aren't projected on, so their neighbours' counts and shares take in part of that weight.", "These states are calculated without spin–orbit coupling, which would split Au 5d, Hf 5d and In 5p."], "structure": {"cell": {"a": 5.011, "b": 15.344, "c": 5.007, "beta": 119.79}, "sites": [["Hf", "4g", 0, 0.1636, 0], ["Au", "4i", 0.3317, 0, 0.1696], ["Au", "8j", 0.1634, 0.3318, 0.3301], ["In", "2c", 0, 0, 0.5]], "relaxed_in": "r²SCAN", "starting_structure": "a calculated one from the Alexandria database"}, "values": {"filled_shells": {"Hf 5d": {"electrons_per_atom": 3.1, "centre_eV": -3.31, "lower_mark_eV": -6.9, "upper_mark_eV": -0.6}, "Au 5d": {"electrons_per_atom": 9.6, "centre_eV": -5.35, "lower_mark_eV": -6.8, "upper_mark_eV": -3.7}, "In 5s": {"electrons_per_atom": 1.3, "centre_eV": -6.71, "lower_mark_eV": -9.5, "upper_mark_eV": -1.5}, "In 5p": {"electrons_per_atom": 2.6, "centre_eV": -4.33, "lower_mark_eV": -7.8, "upper_mark_eV": -1.0}}, "states_at_the_fermi_level_per_eV_per_atom": 0.24, "mean_states_per_eV_per_atom_in_ranges_from_the_fermi_level": {"−1.5 to 0 eV": 0.35, "−0.3 to 0 eV": 0.26, "0 to 0.3 eV": 0.27, "0 to 1.5 eV": 0.44}, "shares_at_the_fermi_level_percent": {"Hf 5d": 46, "Au 5d": 13, "In 5p": 6, "In 5s": 3, "the rest": 33}, "states_at_the_fermi_level_per_eV_per_atom_of_its_element": {"Hf 5d": 0.5, "Au 5d": 0.048, "In 5s": 0.056, "In 5p": 0.13}}, "ground_state": {"method": "r²SCAN", "program": "our DFT code", "energy_above_hull_meV_per_atom": 27, "magnetic_order": "none"}, "notes_on_the_results": {"notes": ["Within 1.5 eV of the Fermi level the density of states, per eV and atom and averaged over about 0.1 eV, is highest (0.87) at the upper end of that range. Within 1.5 eV of the Fermi level it is lowest (0.24) at the Fermi level."]}, "run_times": {"this_property": ["Our DFT code, r²SCAN single point with density of states (9 atoms, 648 k-points, 3,840-point k-mesh for the density of states): 84 s on 16 vCPUs (AMD EPYC)."]}}